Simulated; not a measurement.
{"formula": "AuScO2", "space_group": "P6_3/mmc", "property": "effective masses", "method": {"name": "r²SCAN without spin–orbit coupling or phonons, as the bare bands' conductivity masses, averaged over each edge's carriers at 300 K", "program": "The DFT code and BoltzTraP2 26.3.1", "known_error": "In our tests against HSE06 with spin–orbit coupling, r²SCAN's mean masses were 8% off for the electrons of 12 semiconductors and 13% off for the holes of nine, which were mostly too light."}, "notes": ["A carrier's mass is the harmonic mean over directions.", "The distance to the next band is the least at one k-point, among the states within 0.1 eV of the edge.", "Spin–orbit coupling on its heavy atoms can change the masses markedly.", "The remaining notes are on the crystal's structure and ground state.", "In our tests on compounds of Rh, Ir, Pd, Pt or Au with oxygen or a halogen, the gap in r²SCAN was typically 30 to 50% narrower than HSE06's, which may itself be too wide.", "With spin–orbit coupling a gap in r²SCAN is usually too narrow, so it needn't be nearer the real one than the gap without."], "caution": "Some of these results are doubtful; see the notes after them.", "structure": {"cell": {"a": 3.236, "c": 12.168}, "sites": [["Au", "2c", "1/3", "2/3", 0.25], ["Sc", "2a", 0, 0, 0], ["O", "4f", "1/3", "2/3", 0.082]], "relaxed_in": "r²SCAN", "starting_structure": "a calculated one from the Materials Project"}, "values": {"electron_mass_mₑ": 0.7, "electron_masses_by_direction_mₑ": {"in the ab plane": 1.6, "along c": 0.33}, "electron_density_of_states_mass_mₑ": 1.1, "effective_density_of_conduction_states_at_300_K_per_cm3": 2.9e+19, "conduction_bottom_at": "Γ", "distance_to_the_next_conduction_band_eV": 0.82, "hole_mass_mₑ": 0.71, "hole_masses_by_direction_mₑ": {"in the ab plane": 0.51, "along c": 3.7}, "hole_density_of_states_mass_mₑ": 3.4, "effective_density_of_valence_states_at_300_K_per_cm3": 1.6e+20, "valence_top_at": "M", "distance_to_the_next_valence_band_eV": 0.0}, "ground_state": {"method": "r²SCAN", "program": "dft", "energy_above_hull_meV_per_atom": 17, "magnetic_order": "none"}, "notes_on_the_results": {"notes": ["HSE06 puts the conduction bottom at M, so the electrons' masses may differ from these."]}, "run_times": {"this_property": ["r²SCAN single point with band energies, 4 runs (8 atoms, 98 k-points): from 6 s (bands at 13 k-points) to 13 s (bands at 246 k-points) on 4 vCPUs (AMD EPYC), summing to 39 s.", "r²SCAN single point with band energies, 2 runs (8 atoms, 98 k-points, bands at 320 k-points): 6 to 7 s each on 16 vCPUs (AMD EPYC).", "BoltzTraP2, band interpolation and Boltzmann transport (8 atoms, 4 bands, 529 irreducible k-points): 94 s on 4 vCPUs (AMD EPYC).", "Together these used 12 vCPU-minutes."]}}